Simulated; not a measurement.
{"formula": "Ba7Sr5W4N16", "space_group": "P2_1", "property": "relaxed structure and formation energy", "method": {"name": "r²SCAN", "program": "dft", "known_error": "On compounds other than oxides and halides in our tests, it missed measured formation enthalpies by 0.06 eV per atom and volumes by 1.6% on average. Its competing phases and elements may have used any of our builds. Put on one zero, their energies agreed within 0.13 meV per atom in nine of ten, but about one magnetic run in fifty ended in another state."}, "notes": ["A learned potential took the relaxation's first steps, and DFT finished it. No distortion of lower symmetry was looked for, except any that an order of spins or orbitals brings, so the crystal may be unstable against one.", "The values with spin–orbit coupling rest on a further run, with no atom moved. All the others leave it out.", "The hull is built from a list of measured and predicted phases of these elements, in the same method. Most of those were relaxed by a learned potential and then loosely by DFT, which in a few left the potential's cell as it was.", "In our tests the cohesive energies of 22 transition metals missed by 0.4 eV per atom on average, and a compound carries its elements' errors in proportion.", "A label such as Ba1 counts that element's sites, in the structure's order.", "The formation energy is relative to bcc Ba, fcc Sr (ferromagnetic in r²SCAN, unlike the real metal; the moments lower that metal by about 8 meV per Sr atom), bcc W and N₂ molecules.", "Our list of phases has no other structure of this formula, so none was compared.", "The gap in r²SCAN is typically 20 to 30% too narrow, by our tests."], "structure": {"cell": {"a": 10.042, "b": 10.64, "c": 12.041, "beta": 90.08}, "sites": [["Ba", "2a", 0.0512, 0, 0.3788], ["Ba", "2a", 0.0548, 0.5012, 0.1168], ["Ba", "2a", 0.1226, 0.8024, 0.6438], ["Ba", "2a", 0.3744, 0.7421, 0.3523], ["Ba", "2a", 0.3775, 0.2435, 0.1469], ["Ba", "2a", 0.4382, 0.0446, 0.8839], ["Ba", "2a", 0.4436, 0.5432, 0.6164], ["Sr", "2a", 0.1275, 0.3063, 0.8625], ["Sr", "2a", 0.2167, 0.3944, 0.3947], ["Sr", "2a", 0.2163, 0.8961, 0.1047], ["Sr", "2a", 0.2831, 0.6484, 0.897], ["Sr", "2a", 0.2839, 0.149, 0.6054], ["W", "2a", 0.0426, 0.6759, 0.3811], ["W", "2a", 0.0472, 0.1745, 0.112], ["W", "2a", 0.4497, 0.3679, 0.8842], ["W", "2a", 0.4531, 0.8677, 0.6158], ["N", "2a", 0.0501, 0.5409, 0.8268], ["N", "2a", 0.0564, 0.0471, 0.6845], ["N", "2a", 0.0679, 0.7782, 0.9695], ["N", "2a", 0.0717, 0.2781, 0.5355], ["N", "2a", 0.1211, 0.7777, 0.2727], ["N", "2a", 0.1253, 0.273, 0.223], ["N", "2a", 0.174, 0.6126, 0.4772], ["N", "2a", 0.1785, 0.1152, 0.0145], ["N", "2a", 0.3218, 0.4316, 0.9824], ["N", "2a", 0.3245, 0.9313, 0.5181], ["N", "2a", 0.364, 0.2672, 0.7789], ["N", "2a", 0.3713, 0.7649, 0.7219], ["N", "2a", 0.4302, 0.2661, 0.4658], ["N", "2a", 0.4326, 0.765, 0.0357], ["N", "2a", 0.4482, 0.4955, 0.316], ["N", "2a", 0.4506, 0.9955, 0.1832]], "relaxed_in": "r²SCAN", "before_relaxation": {"source": "a guess, made by putting other elements into another crystal's structure, and relaxing or resizing it with learned potentials", "space_group": "P2_1", "cell": {"a": 10.036, "b": 10.645, "c": 12.013, "beta": 90.11}, "sites": [["Ba", "2a", 0.0513, 0, 0.3808], ["Ba", "2a", 0.0531, 0.5007, 0.1165], ["Ba", "2a", 0.1219, 0.8016, 0.6457], ["Ba", "2a", 0.3756, 0.7419, 0.3514], ["Ba", "2a", 0.3783, 0.243, 0.1485], ["Ba", "2a", 0.4396, 0.0432, 0.8858], ["Ba", "2a", 0.4449, 0.543, 0.6155], ["Sr", "2a", 0.1261, 0.3051, 0.8618], ["Sr", "2a", 0.2186, 0.395, 0.395], ["Sr", "2a", 0.2186, 0.8959, 0.1043], ["Sr", "2a", 0.2812, 0.6472, 0.8965], ["Sr", "2a", 0.2818, 0.1478, 0.6054], ["W", "2a", 0.0443, 0.6765, 0.3817], ["W", "2a", 0.0487, 0.1746, 0.1121], ["W", "2a", 0.4476, 0.3669, 0.8846], ["W", "2a", 0.4511, 0.8669, 0.6157], ["N", "2a", 0.0486, 0.5409, 0.8264], ["N", "2a", 0.0547, 0.0478, 0.6839], ["N", "2a", 0.067, 0.7762, 0.9703], ["N", "2a", 0.0696, 0.2769, 0.5332], ["N", "2a", 0.1218, 0.7799, 0.2732], ["N", "2a", 0.1256, 0.2743, 0.2235], ["N", "2a", 0.1772, 0.6139, 0.477], ["N", "2a", 0.1811, 0.1152, 0.0155], ["N", "2a", 0.319, 0.4294, 0.9823], ["N", "2a", 0.3217, 0.9304, 0.5187], ["N", "2a", 0.3642, 0.2654, 0.7783], ["N", "2a", 0.3705, 0.7637, 0.7221], ["N", "2a", 0.4318, 0.267, 0.4672], ["N", "2a", 0.4337, 0.7659, 0.0336], ["N", "2a", 0.4491, 0.4948, 0.3158], ["N", "2a", 0.4528, 0.9953, 0.1821]]}}, "values": {"formation_energy_eV_per_atom": -1.182, "energy_above_hull_meV_per_atom": 0, "cohesive_energy_eV_per_atom": 5.3, "band_gap_eV": 2.56, "gap_is_direct": false, "least_direct_gap_eV": 2.58, "density_g_per_cm3": 6.09, "volume_Å3_per_atom": 20.1, "magnetic_order": "none", "formation_energy_with_spin_orbit_eV_per_atom": -1.177, "band_gap_with_spin_orbit_eV": 2.56, "least_direct_gap_with_spin_orbit_eV": 2.58, "dimensions_of_bonding": 3, "is_polar": true, "nearest_neighbours_Å": {"W–N": 1.87, "Sr–N": 2.54, "Ba–N": 2.68}, "neighbours": {"Ba1": "7 N at 2.71 to 3.54 Å and 1 W at 3.45 Å [1 more N at 3.72 Å]", "Ba2 and Ba6": "8 N at 2.69 to 3.64 Å and 2 W at 3.44 to 3.55 Å", "Ba3": "7 N (6 at 2.70 to 2.98 and 1 at 3.62 Å), 2 W at 3.41 and 3.53 Å and 1 Sr at 3.57 Å [1 more N at 3.97 Å]", "Ba4": "7 N (6 at 2.74 to 3.08 and 1 at 3.46 Å) and 1 W at 3.42 Å [1 more N at 3.86 Å]", "Ba5": "7 N (6 at 2.71 to 2.98 and 1 at 3.44 Å) and 3 W (1 at 3.42, 1 at 3.51 and 1 at 3.58 Å) [1 more N at 3.88 Å]", "Ba7": "8 N at 2.68 to 3.65 Å and 2 W at 3.45 and 3.52 Å", "Sr1": "6 N at 2.61 to 2.99 Å [1 more N at 3.56 Å]", "Sr2 and Sr5": "6 N (5 at 2.56 to 2.73 and 1 at 3.29 to 3.33 Å) and 1 W at 3.30 to 3.33 Å", "Sr3 and Sr4": "6 N (5 at 2.54 to 2.75 and 1 at 3.20 to 3.28 Å)", "W1, W2, W3 and W4": "4 N at 1.87 to 1.88 Å [WN₄ tetrahedron]", "N1": "1 W at 1.88 Å, 3 Sr (1 at 2.65, 1 at 2.74 and 1 at 3.20 Å) and 3 Ba (1 at 2.71, 1 at 3.52 and 1 at 3.62 Å)", "N2": "1 W at 1.87 Å, 2 Ba at 2.69 and 2.73 Å and 2 Sr at 2.70 and 3.33 Å", "N3": "1 W at 1.87 Å, 3 Sr (1 at 2.54, 1 at 2.71 and 1 at 2.84 Å) and 2 Ba at 2.87 and 3.44 Å", "N4, N11, N13 and N14": "1 W at 1.87 to 1.88 Å, 2 Sr at 2.56 to 2.71 Å and 3 Ba (2 at 2.78 to 3.08 and 1 at 3.46 to 3.62 Å)", "N5, N15 and N16": "1 W at 1.87 Å, 2 Sr (1 at 2.57 to 2.75 and 1 at 2.99 to 3.29 Å) and 3 Ba (2 at 2.68 to 2.78 and 1 at 3.44 to 3.55 Å)", "N6 and N12": "1 W at 1.87 Å, 1 Sr at 2.60 Å and 4 Ba (3 at 2.70 to 2.98 and 1 at 3.54 to 3.62 Å)", "N7 and N10": "1 W at 1.87 to 1.88 Å, 1 Sr at 2.56 to 2.58 Å and 4 Ba at 2.87 to 3.30 Å", "N8 and N9": "1 W at 1.87 to 1.88 Å, 2 Sr at 2.56 to 2.78 Å and 3 Ba at 2.87 to 3.22 Å"}, "shortest_distances_of_other_pairs_Å": {"Sr–Sr": 3.6, "Ba–Ba": 3.67}, "lowest_mixture_of_other_formulas": [{"formula": "BaSr2WN4", "space_group": "Pbca", "share_of_atoms": 0.625, "formation_energy_eV_per_atom": -1.197, "structure_is_by_analogy": true}, {"formula": "Ba3WN4", "space_group": "Pbca", "share_of_atoms": 0.375, "formation_energy_eV_per_atom": -1.139, "structure_is_from": "the Materials Project"}], "energy_above_that_mixture_meV_per_atom": -7}, "notes_on_the_results": {"notes": ["Through its 7 to 8 N, each Ba shares faces with 0 to 2 Ba, 0 to 4 Sr and 0 to 1 W, edges with 1 to 4 Ba, 2 to 5 Sr and 2 to 3 W, and corners with 5 to 10 Ba, 2 to 5 Sr and 1 W. Through its 6 N, each Sr shares faces with 2 to 3 Ba and 0 to 1 Sr, edges with 3 to 5 Ba, 1 to 2 Sr and 2 W, and corners with 4 to 5 Ba, 2 to 3 Sr (Sr–N–Sr 96 to 163°) and 2 W. Through its 4 N, each W shares a face with 0 to 1 Ba, edges with 4 to 5 Ba and 2 to 3 Sr, and corners with 1 to 2 Ba and 2 to 3 Sr.", "The relaxed crystal is itself among the listed phases, one built by analogy with a form of Ba₇Sr₅Mo₄N₁₆.", "No moments survive from a start with parallel spins.", "The band gap is indirect, from Γ to the zone-boundary point k = (0, 0, 0.5). At their nearest, the two edges' k-points lie 0.26 Å⁻¹ apart. The least direct gap lies at the zone-boundary point k = (0, 0, 0.5). Here k is in the reciprocal axes of the conventional cell."]}, "run_times": {"relaxation_and_ground_state": ["The learned potential PET-MAD, first guess at the structure, which DFT may not use (64 atoms): 15 s on 4 vCPUs (AMD EPYC).", "r²SCAN single point, 3 runs (64 atoms): from 16 s (8 k-points) to 37 s (36 k-points) on 16 vCPUs (AMD EPYC), summing to 71 s.", "r²SCAN relaxation (64 atoms, 8 k-points, 5 steps): 23 s on 16 vCPUs (AMD EPYC).", "r²SCAN single point with band energies, 2 runs (64 atoms, 8 k-points): 47 s (bands at 22 k-points) and 2.8 min (bands at 35 k-points) on 16 vCPUs.", "r²SCAN+SOC single point with band energies (64 atoms, 8 k-points, bands at 10 k-points): 2.1 min on 16 vCPUs (AMD EPYC).", "Together these used 1.9 vCPU-hours."]}}